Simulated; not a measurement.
{"formula": "Ba(OH)2·H2O", "space_group": "Pmc2_1", "property": "shifts of the vibrations at Γ with pressure", "method": {"name": "harmonic modes at Γ, from force constants by displacements in r²SCAN+rVV10, in cells with 2% less and more volume, with the shape and atoms relaxed", "program": "The DFT code, with our own scripts for the modes and their slopes", "known_error": "In our tests on 14 insulators without moments, half of 62 measured slopes, all under 10 cm⁻¹ per GPa, were met within 0.4, and nine in ten within 1.1."}, "notes": ["A Grüneisen parameter is −d ln ν/d ln V, and a slope is that times the frequency over the bulk modulus, both at zero pressure and 0 K.", "In our tests, two codes' Grüneisen parameters differed by up to 0.15 for lines above 170 cm⁻¹, and mostly by up to 0.4 for those from 90 to 150, and none under 90 was compared. For a line near 90 cm⁻¹ that pressure softens fast, they were −5.9 and −4.4.", "Polar modes are taken at their transverse frequencies.", "The remaining notes are on the crystal's structure and ground state.", "The gap in r²SCAN+rVV10 is typically 20 to 30% too narrow, by our tests."], "values": {"highest_mode_slope_cm-1_per_GPa": 4.7, "highest_mode_gruneisen_parameter": 0.05, "least_gruneisen_parameter_of_modes_from_50_cm-1": null, "modes": [{"frequency_cm-1": 72, "symmetry": "A2", "allowed_in": "Raman", "gruneisen_parameter": 2.0, "slope_cm-1_per_GPa": 3.7, "kinetic_energy_and_motion": "Ba 95%"}, {"frequency_cm-1": 82, "symmetry": "A1", "allowed_in": "Raman and infrared", "gruneisen_parameter": 0.3, "slope_cm-1_per_GPa": 0.7, "kinetic_energy_and_motion": "Ba 82%, O 16%"}, {"frequency_cm-1": 110, "symmetry": "B2", "allowed_in": "Raman and infrared", "gruneisen_parameter": 1.1, "slope_cm-1_per_GPa": 2.9, "kinetic_energy_and_motion": "O 72%, Ba 24%"}, {"frequency_cm-1": 129, "symmetry": "B2", "allowed_in": "Raman and infrared", "gruneisen_parameter": 0.5, "slope_cm-1_per_GPa": 1.6, "kinetic_energy_and_motion": "Ba 71%, O 27%"}, {"frequency_cm-1": 140, "symmetry": "B1", "allowed_in": "Raman and infrared", "gruneisen_parameter": 1.3, "slope_cm-1_per_GPa": 4.8, "kinetic_energy_and_motion": "O 72%, Ba 21%"}, {"frequency_cm-1": 143, "symmetry": "A1", "allowed_in": "Raman and infrared", "gruneisen_parameter": 1.1, "slope_cm-1_per_GPa": 4.1, "kinetic_energy_and_motion": "O 72%, Ba 20%"}, {"frequency_cm-1": 152, "symmetry": "A2", "allowed_in": "Raman", "gruneisen_parameter": 2.0, "slope_cm-1_per_GPa": 7.7, "kinetic_energy_and_motion": "O 87%; shifts H₂O groups"}, {"frequency_cm-1": 168, "symmetry": "A1", "allowed_in": "Raman and infrared", "gruneisen_parameter": 1.1, "slope_cm-1_per_GPa": 4.7, "kinetic_energy_and_motion": "O 86%; shifts H₂O groups"}, {"frequency_cm-1": 180, "symmetry": "B2", "allowed_in": "Raman and infrared", "gruneisen_parameter": 1.58, "slope_cm-1_per_GPa": 7.2, "kinetic_energy_and_motion": "O 84%; shifts H₂O groups"}, {"frequency_cm-1": 195, "symmetry": "B2", "allowed_in": "Raman and infrared", "gruneisen_parameter": 1.29, "slope_cm-1_per_GPa": 6.4, "kinetic_energy_and_motion": "O 79%, Ba 18%; shifts OH groups"}, {"frequency_cm-1": 201, "symmetry": "A1", "allowed_in": "Raman and infrared", "gruneisen_parameter": 1.42, "slope_cm-1_per_GPa": 7.2, "kinetic_energy_and_motion": "O 90%; shifts OH groups"}, {"frequency_cm-1": 211, "symmetry": "B1", "allowed_in": "Raman and infrared", "gruneisen_parameter": 2.3, "slope_cm-1_per_GPa": 12.4, "kinetic_energy_and_motion": "O 93%; shifts OH groups"}, {"frequency_cm-1": 218, "symmetry": "A2", "allowed_in": "Raman", "gruneisen_parameter": 2.09, "slope_cm-1_per_GPa": 11.5, "kinetic_energy_and_motion": "O 98%; shifts OH groups"}, {"frequency_cm-1": 218, "symmetry": "A1", "allowed_in": "Raman and infrared", "gruneisen_parameter": 0.75, "slope_cm-1_per_GPa": 4.1, "kinetic_energy_and_motion": "O 92%; shifts OH groups"}, {"frequency_cm-1": 229, "symmetry": "A1", "allowed_in": "Raman and infrared", "gruneisen_parameter": 1.03, "slope_cm-1_per_GPa": 6.0, "kinetic_energy_and_motion": "O 92%; shifts OH groups"}, {"frequency_cm-1": 257, "symmetry": "B2", "allowed_in": "Raman and infrared", "gruneisen_parameter": 1.28, "slope_cm-1_per_GPa": 8.3, "kinetic_energy_and_motion": "O 91%; shifts OH groups"}, {"frequency_cm-1": 277, "symmetry": "A2", "allowed_in": "Raman", "gruneisen_parameter": 2.08, "slope_cm-1_per_GPa": 14.6, "kinetic_energy_and_motion": "O 94%; shifts OH groups"}, {"frequency_cm-1": 283, "symmetry": "B1", "allowed_in": "Raman and infrared", "gruneisen_parameter": 2.17, "slope_cm-1_per_GPa": 15.6, "kinetic_energy_and_motion": "O 90%; shifts OH groups"}, {"frequency_cm-1": 305, "symmetry": "B2", "allowed_in": "Raman and infrared", "gruneisen_parameter": 1.1, "slope_cm-1_per_GPa": 8.5, "kinetic_energy_and_motion": "O 90%; shifts OH groups"}, {"frequency_cm-1": 360, "symmetry": "A1", "allowed_in": "Raman and infrared", "gruneisen_parameter": 1.2, "slope_cm-1_per_GPa": 10.9, "kinetic_energy_and_motion": "O 93%"}, {"frequency_cm-1": 378, "symmetry": "B2", "allowed_in": "Raman and infrared", "gruneisen_parameter": 0.96, "slope_cm-1_per_GPa": 9.2, "kinetic_energy_and_motion": "O 89%; shifts OH groups"}, {"frequency_cm-1": 478, "symmetry": "A2", "allowed_in": "Raman", "gruneisen_parameter": 0.11, "slope_cm-1_per_GPa": 1.4, "kinetic_energy_and_motion": "H 98%; turns OH groups"}, {"frequency_cm-1": 530, "symmetry": "A1", "allowed_in": "Raman and infrared", "gruneisen_parameter": null, "slope_cm-1_per_GPa": null, "kinetic_energy_and_motion": "H 96%; turns OH groups"}, {"frequency_cm-1": 532, "symmetry": "B1", "allowed_in": "Raman and infrared", "gruneisen_parameter": 0.58, "slope_cm-1_per_GPa": 7.8, "kinetic_energy_and_motion": "H 95%; turns OH groups"}, {"frequency_cm-1": 541, "symmetry": "B2", "allowed_in": "Raman and infrared", "gruneisen_parameter": -1.0, "slope_cm-1_per_GPa": -13.8, "kinetic_energy_and_motion": "H 87%; turns OH groups"}, {"frequency_cm-1": 603, "symmetry": "A2", "allowed_in": "Raman", "gruneisen_parameter": 0.73, "slope_cm-1_per_GPa": 11.2, "kinetic_energy_and_motion": "H 98%; turns OH groups"}, {"frequency_cm-1": 615, "symmetry": "B1", "allowed_in": "Raman and infrared", "gruneisen_parameter": 0.62, "slope_cm-1_per_GPa": 9.7, "kinetic_energy_and_motion": "H 97%; turns OH groups"}, {"frequency_cm-1": 718, "symmetry": "B2", "allowed_in": "Raman and infrared", "gruneisen_parameter": 0.29, "slope_cm-1_per_GPa": 5.3, "kinetic_energy_and_motion": "H 97%; turns OH groups"}, {"frequency_cm-1": 766, "symmetry": "A1", "allowed_in": "Raman and infrared", "gruneisen_parameter": 0.46, "slope_cm-1_per_GPa": 8.9, "kinetic_energy_and_motion": "H 97%; turns OH groups"}, {"frequency_cm-1": 804, "symmetry": "B1", "allowed_in": "Raman and infrared", "gruneisen_parameter": 0.61, "slope_cm-1_per_GPa": 12.5, "kinetic_energy_and_motion": "H 97%; turns H₂O groups"}, {"frequency_cm-1": 819, "symmetry": "A2", "allowed_in": "Raman", "gruneisen_parameter": 0.76, "slope_cm-1_per_GPa": 15.7, "kinetic_energy_and_motion": "H 97%; turns H₂O groups"}, {"frequency_cm-1": 989, "symmetry": "B1", "allowed_in": "Raman and infrared", "gruneisen_parameter": 0.73, "slope_cm-1_per_GPa": 18.3, "kinetic_energy_and_motion": "H 100%; turns H₂O groups"}, {"frequency_cm-1": 1057, "symmetry": "A2", "allowed_in": "Raman", "gruneisen_parameter": 0.8, "slope_cm-1_per_GPa": 21.5, "kinetic_energy_and_motion": "H 99%; turns H₂O groups"}, {"frequency_cm-1": 1063, "symmetry": "B2", "allowed_in": "Raman and infrared", "gruneisen_parameter": 0.26, "slope_cm-1_per_GPa": 6.9, "kinetic_energy_and_motion": "H 95%; turns H₂O groups"}, {"frequency_cm-1": 1067, "symmetry": "A1", "allowed_in": "Raman and infrared", "gruneisen_parameter": 0.27, "slope_cm-1_per_GPa": 7.2, "kinetic_energy_and_motion": "H 95%; turns H₂O groups"}, {"frequency_cm-1": 1736, "symmetry": "B2", "allowed_in": "Raman and infrared", "gruneisen_parameter": 0.0, "slope_cm-1_per_GPa": 0.2, "kinetic_energy_and_motion": "H 94%; bends H₂O groups"}, {"frequency_cm-1": 1737, "symmetry": "A1", "allowed_in": "Raman and infrared", "gruneisen_parameter": 0.02, "slope_cm-1_per_GPa": 1.1, "kinetic_energy_and_motion": "H 94%; bends H₂O groups"}, {"frequency_cm-1": 2852, "symmetry": "A2", "allowed_in": "Raman", "gruneisen_parameter": -0.41, "slope_cm-1_per_GPa": -30.0, "kinetic_energy_and_motion": "H 91%; stretches O–H antisymmetrically"}, {"frequency_cm-1": 2852, "symmetry": "B1", "allowed_in": "Raman and infrared", "gruneisen_parameter": -0.41, "slope_cm-1_per_GPa": -30.0, "kinetic_energy_and_motion": "H 91%; stretches O–H antisymmetrically"}, {"frequency_cm-1": 3023, "symmetry": "A1", "allowed_in": "Raman and infrared", "gruneisen_parameter": -0.25, "slope_cm-1_per_GPa": -19.2, "kinetic_energy_and_motion": "H 96%; stretches O–H symmetrically"}, {"frequency_cm-1": 3047, "symmetry": "B2", "allowed_in": "Raman and infrared", "gruneisen_parameter": -0.24, "slope_cm-1_per_GPa": -18.2, "kinetic_energy_and_motion": "H 96%; stretches O–H symmetrically"}, {"frequency_cm-1": 3718, "symmetry": "B2", "allowed_in": "Raman and infrared", "gruneisen_parameter": 0.0, "slope_cm-1_per_GPa": -0.2, "kinetic_energy_and_motion": "H 94%; stretches O–H"}, {"frequency_cm-1": 3719, "symmetry": "A1", "allowed_in": "Raman and infrared", "gruneisen_parameter": 0.0, "slope_cm-1_per_GPa": 0.2, "kinetic_energy_and_motion": "H 94%; stretches O–H"}, {"frequency_cm-1": 3753, "symmetry": "A1", "allowed_in": "Raman and infrared", "gruneisen_parameter": 0.03, "slope_cm-1_per_GPa": 3.0, "kinetic_energy_and_motion": "H 94%; stretches O–H"}, {"frequency_cm-1": 3760, "symmetry": "B2", "allowed_in": "Raman and infrared", "gruneisen_parameter": 0.05, "slope_cm-1_per_GPa": 4.7, "kinetic_energy_and_motion": "H 94%; stretches O–H"}], "bulk_modulus_GPa": 39, "percent_change_of_axes_for_1_percent_of_volume": {"a": 0.01, "b": 0.35, "c": 0.64}}, "structure": {"cell": {"a": 3.914, "b": 6.259, "c": 6.77}, "sites": [["Ba", "2a", 0, 0.1503, 0], ["O", "2a", 0, 0.2925, 0.3934], ["O", "2b", 0.5, 0.0613, 0.7176], ["O", "2b", 0.5, 0.4717, 0.0336], ["H", "2b", 0.5, 0.1916, 0.6407], ["H", "2b", 0.5, 0.4843, 0.1759], ["H", "4c", 0.2004, 0.3732, 0.448]], "relaxed_in": "r²SCAN+rVV10", "starting_structure": "a calculated one from the Materials Project"}, "ground_state": {"method": "r²SCAN+rVV10", "program": "dft", "energy_above_hull_meV_per_atom": 0, "magnetic_order": "none"}, "notes_on_the_results": {"notes": ["The line at 530 cm⁻¹ moves too unevenly on the two sides to have a single slope. Squeezing and stretching give Grüneisen parameters of −0.19 and −0.65. Any other figure for such a line is the mean of the two sides', and counts as no value.", "A separate calculation of its harmonic spectrum, by frozen waves, found no imaginary mode at its own wavevectors."]}, "run_times": {"this_property": ["r²SCAN+rVV10 relaxation in a fixed cell, 8 runs (16 atoms, 224 k-points): from 11 s (2 steps) to 27 s (5 steps) on 16 vCPUs (AMD EPYC), summing to 2.0 min.", "r²SCAN+rVV10 finite-difference Γ-point phonons with their ground state, 3 runs (16 atoms, 54 k-points): 31 to 69 s each on 16 vCPUs, summing to 2.2 min.", "Together these used 67 vCPU-minutes."]}}